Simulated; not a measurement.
{"film": "amorphous InGaZnO₄ of low density (5.53 g/cm³)", "defect": "one added H", "method": "Plane-wave PAW DFT in VASP 6.6.1, with the potentials In_d, Ga_d_GW, Zn, O and H, at 450 eV, in a periodic amorphous cell of about 72 metal atoms, made self-consistent at the one k-point (¼, ¼, ¼). Each run begins with a rough one in PBEsol, which in a charged cell gives a BRMIX warning, as it starts from neutral atoms. Every run is a single point at a structure that r²SCAN relaxed in our DFT code, in a cell that a learned potential had quenched. A defect's structure is a minimum from a search about one site. It needn't be the lowest there, nor its charge the stable one. The cell has one defect for about 100 O, and a uniform background cancels any charge. Its O are matched to the perfect film's by the least movement, which also names any vacant site, and a distance from the defect is from the nearest of that site and its H. The O K edge is the absorption of X-rays by one O's 1s electron, in the dipole approximation, as the mean of three polarisations. The cell is made self-consistent, without spin, with a whole 1s electron or half of one taken from that O and from the cell, in the meta-GGA r²SCAN or LAK. With that density held, the empty levels are found at four special k-points. A line's energy is its level, plus the cost in total energy of the whole hole in the same functional, plus one constant for each method, which puts crystalline ZnO's highest peak at 537.6 eV, the median of seven published spectra, which span 1.1 eV. Lines are Gaussians, 1 eV wide at half height, and there are no vibrations or excitations of a second electron. Everything is for 528 to 548 eV. The edge is where the cross-section first reaches 0.25 Mb, the mean energy is weighted by it, and a peak is a maximum that stands out by 3% of the highest. An initial-state shift is the depth of r²SCAN's 1s level with no hole, less the mean in the perfect cell. For that, the levels of the half of the atoms that lie furthest from the defect are aligned with the perfect cell's. The O is the hydroxyl's, or at a vacancy the one within 4 Å whose level the vacancy changes most, up or down. It's compared with the O at the same site of the perfect film. A film's spectrum would be the mean over all its O. The initial-state shifts aren't corrected for the charged defect's periodic images or background. In, Ga and Zn count as bonded to O within 2.65, 2.35 and 2.5 Å, and to H within 2.45, 2.2 and 2.25, and H to O within 1.3.", "film's_making": "The film is modelled by 8 cubic, periodic and stoichiometric cells of 168 atoms, with no surface and no hydrogen of their own. A learned potential cooled each from a melt, at 10 K/ps from 1,900 to 700 K, in a swollen box that it then released, which left it less dense, with wider voids. r²SCAN relaxed the cells to zero pressure, though a cube keeps a shear stress of about 1 GPa, and aged them: it put a vacancy (neutral, and +2) or a proton at each O, or a hydride beside each metal atom, relaxed, undid that and relaxed again, and kept any form that was over 0.04 eV lower with no O–O or metal–metal bond. A wider search can still find lower ones. A sputtered or ALD film isn't made so, and its structure may differ.", "known_errors": "At three sites in r²SCAN with a whole hole, a 3×3×3 mesh in place of the four k-points changed the cross-section by 1% on average, and moved the edge and peaks by at most 0.1 eV, though a faint peak can come or go. No larger cell was tried, and no second code has repeated a spectrum.", "lab_check": "Six measured peaks of crystalline β-Ga₂O₃, In₂O₃ and Mg(OH)₂ were compared with our nearest ones. On the scale that we had fixed beforehand, from the highest peaks of ZnO and MgO, r²SCAN's with a whole hole were 1.0 eV off on average, or 30% of the peaks' spacing, which misses our bar of 15%. That matched different peaks of MgO, so after seeing the spectra we set the scale here on ZnO alone. On it the miss is 0.5 eV (15%) with a whole hole in either functional, which is no fresh test. Half a hole does as well on the oxides, but gives no separate first peak in the hydroxide. The heights weren't checked, and we found no measured spectrum of a film like these or of a defect.", "series": "O K edges: added H atoms in amorphous InGaZnO₄ of low density (5.53 g/cm³)", "cell": {"name": "cell 5, site 99", "atoms_with_no_defect": "In24 Ga24 Zn24 O96", "side_Å": 13.09, "film's_density_g/cm³": 5.53}, "charge": "+1", "hydrogen_is": "a hydroxyl", "atoms_within_4_Å_of_the_defect_or_described_below,_by_their_numbers_in_this_cell,_xyz_in_Å": "H 168: 0.00 0.00 0.00; O 85: -0.25 -0.89 0.26; O 125: 2.37 -0.43 0.66; In 20: 0.87 -1.32 2.10; Zn 50: -0.69 -0.13 -2.60; In 5: -2.29 -1.55 0.15; O 124: 0.99 -1.20 -2.30; O 83: -2.89 0.54 0.36; O 80: -1.16 1.69 -2.18; Ga 35: -2.22 1.90 -0.69; In 16: 2.70 -0.23 -1.42; In 2: 0.90 -2.82 -0.81; O 140: -2.14 -1.26 -2.00; O 109: -1.27 3.16 0.30; O 99: -0.18 -0.28 3.51; Zn 55: 0.14 3.15 1.65; O 131: 1.11 -3.21 1.20; O 141: 2.71 1.82 -1.57; O 135: 1.50 2.18 2.51; O 117: -1.79 -2.49 2.08; O 81: -1.13 -3.52 -0.83", "O": "atom 85", "is": "a hydroxyl's O", "neighbours_(and_how_many_O_each_metal_has)": "In at 2.15 Å (6 O), In at 2.19 Å (6 O), In at 2.48 Å (6 O); H at 0.964 Å", "from_the_defect_Å": 0.96, "in_the_perfect_film": "In at 2.08 Å (6 O), In at 2.12 Å (5 O), In at 2.22 Å (6 O)", "moved_from_there_Å": 0.27, "initial-state_shift_in_r²SCAN_eV": 0.82, "of_which_the_change_from_the_perfect_film_eV": 1.59, "absorption_in_the_perfect_film": {"cross-section_in_Mb_at_every_0.5_eV_from_528_eV": {"r²SCAN, whole hole": "0.00 0.00 0.00 0.01 0.02 0.07 0.19 0.38 0.65 1.02 1.14 0.85 0.55 0.43 0.42 0.48 0.55 0.61 0.65 0.67 0.67 0.66 0.67 0.67 0.72 0.77 0.72 0.53 0.39 0.34 0.36 0.38 0.41 0.44 0.39 0.29 0.25 0.23 0.24 0.26 0.26", "r²SCAN, half a hole": "0.00 0.00 0.01 0.02 0.06 0.13 0.25 0.38 0.67 1.09 1.24 0.97 0.66 0.51 0.51 0.57 0.62 0.65 0.70 0.76 0.78 0.79 0.78 0.78 0.88 1.03 0.95 0.68 0.49 0.44 0.45 0.47 0.53 0.53 0.42 0.34 0.30 0.29 0.30 0.30 0.29", "LAK, whole hole": "0.00 0.00 0.00 0.01 0.03 0.09 0.21 0.39 0.66 1.02 1.09 0.81 0.54 0.42 0.44 0.48 0.52 0.57 0.59 0.61 0.62 0.64 0.67 0.66 0.68 0.74 0.71 0.55 0.41 0.36 0.37 0.38 0.41 0.42 0.35 0.27 0.24 0.22 0.24 0.25 0.25"}, "peaks_in_eV_(and_Mb)": {"r²SCAN, whole hole": "532.8 (1.15), 540.5 (0.78), 544.5 (0.45)", "r²SCAN, half a hole": "532.9 (1.25), 540.6 (1.04), 544.2 (0.55)", "LAK, whole hole": "532.8 (1.12), 540.7 (0.74), 544.3 (0.43)"}, "edge_eV": {"r²SCAN, whole hole": 531.18, "r²SCAN, half a hole": 531.02, "LAK, whole hole": 531.12}, "mean_energy_eV": {"r²SCAN, whole hole": 538.21, "r²SCAN, half a hole": 538.35, "LAK, whole hole": 538.18}}, "absorption_with_the_defect": {"cross-section_in_Mb_at_every_0.5_eV_from_528_eV": {"r²SCAN, whole hole": "0.00 0.00 0.00 0.00 0.00 0.00 0.00 0.00 0.03 0.12 0.28 0.55 0.92 1.29 1.44 1.16 0.73 0.47 0.40 0.46 0.52 0.58 0.63 0.70 0.79 0.81 0.86 0.89 0.80 0.69 0.62 0.53 0.46 0.44 0.44 0.43 0.42 0.39 0.37 0.35 0.33", "r²SCAN, half a hole": "0.00 0.00 0.00 0.00 0.00 0.00 0.00 0.00 0.02 0.06 0.13 0.26 0.47 0.88 1.28 1.26 0.95 0.66 0.57 0.54 0.55 0.59 0.65 0.75 0.78 0.82 1.00 1.08 1.00 0.94 0.86 0.75 0.64 0.57 0.52 0.53 0.56 0.52 0.45 0.41 0.39", "LAK, whole hole": "0.00 0.00 0.00 0.00 0.00 0.00 0.00 0.01 0.06 0.21 0.40 0.64 0.91 1.15 1.26 1.11 0.75 0.49 0.40 0.45 0.50 0.55 0.61 0.66 0.75 0.78 0.80 0.83 0.78 0.66 0.61 0.57 0.50 0.46 0.44 0.42 0.40 0.39 0.37 0.34 0.32"}, "peaks_in_eV_(and_Mb)": {"r²SCAN, whole hole": "534.9 (1.44), 541.4 (0.89)", "r²SCAN, half a hole": "535.2 (1.33), 541.4 (1.08), 545.9 (0.56)", "LAK, whole hole": "535.0 (1.27), 541.5 (0.83)"}, "edge_eV": {"r²SCAN, whole hole": 532.93, "r²SCAN, half a hole": 533.47, "LAK, whole hole": 532.6}, "mean_energy_eV": {"r²SCAN, whole hole": 539.4, "r²SCAN, half a hole": 540.13, "LAK, whole hole": 539.35}}, "change_from_the_perfect_film_eV": {"edge": {"r²SCAN, whole hole": 1.75, "r²SCAN, half a hole": 2.45, "LAK, whole hole": 1.48}, "mean energy": {"r²SCAN, whole hole": 1.19, "r²SCAN, half a hole": 1.77, "LAK, whole hole": 1.17}}, "run_times": ["r²SCAN ground state, with core levels and field gradients, in VASP, 2 runs (168 to 169 atoms): 653 to 741 s each on 16 vCPUs (AMD EPYC, Intel Xeon).", "r²SCAN single point with a core hole, and its absorption at that density, in VASP, 2 runs (168 to 169 atoms): 1,893 to 2,766 s each on 16 vCPUs (AMD EPYC, Intel Xeon).", "r²SCAN single point with half a core hole, and its absorption at that density, in VASP, 2 runs (168 to 169 atoms): 1,838 to 2,864 s each on 16 vCPUs (AMD EPYC, Intel Xeon).", "LAK single point with a core hole, and its absorption at that density, in VASP, 2 runs (168 to 169 atoms): 2,296 to 2,394 s each on 16 vCPUs (Intel Xeon).", "LAK ground state, with core levels and field gradients, in VASP, 2 runs (168 to 169 atoms): 580 to 856 s each on 16 vCPUs (AMD EPYC, Intel Xeon)."]}